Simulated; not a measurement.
{"formula": "NiPdO3", "space_group": "C2/c", "property": "magnetic ordering temperature, exchange couplings and magnons", "method": {"name": "r²SCAN+U (U = 2.4 eV on Ni) fit to collinear orders' energies, with a classical Monte Carlo", "program": "The DFT code and UppASD 6.0.2", "known_error": "On oxides and fluorides with a U it was mostly too low, and came within a quarter of the measured ordering temperature for 7 of 9 in our first test but only 1 of 11 in a second, where it gave 0.1 to 2 times the measured one, and it was far too high for a ferromagnetic iodide."}, "notes": ["These values belong to the calculated collinear order, which may well not be the real one, and another order would have others.", "The couplings are from the energies of collinear orders, with the relaxed crystal held. 25 runs were made, in cells of up to 40 atoms. The k-meshes have 45 to 90 points.", "The magnons are from linear spin-wave theory without anisotropy.", "The Curie–Weiss temperature is much rougher than an ordering temperature, and can have the wrong sign where couplings compete.", "A coupling's neighbours are the number of such pairs that an atom of its first site has, on average.", "With the same couplings, quantum spins S would have mean-field and Curie–Weiss temperatures (S + 1)/S times as large as these classical ones.", "With a U the couplings and magnons may still be too strong. Classical spins order too low, which can hide that in the temperature.", "The remaining notes are on the crystal's structure and ground state.", "In our tests on oxides of divalent Mn or Ni, the gap in r²SCAN with a U was mostly too narrow, by up to 1.8 eV.", "r²SCAN+U can choose the wrong magnetic order, or give one to a crystal that really has none."], "caution": "Some of these results are doubtful; see the notes after them.", "values": {"neel_temperature_K": 27, "mean_field_temperature_K": 72, "curie_weiss_temperature_K": -86, "model_keeps_the_order": true, "magnon_bandwidth_meV": 21, "fastest_magnon_speed_km_per_s": 7.1, "slowest_magnon_speed_km_per_s": 2.5, "mean_spins_with_what_they_induce_μB": {"Ni": 2.0}, "chief_couplings": [{"pair": "Ni–Ni", "distance_Å": 3.15, "neighbours": 2, "spins": "opposed", "J_meV": -7.88}, {"pair": "Ni–Ni", "distance_Å": 3.58, "neighbours": 1, "spins": "parallel", "J_meV": 0.62}, {"pair": "Ni–Ni", "distance_Å": 3.72, "neighbours": 1, "spins": "opposed", "J_meV": -2.64}, {"pair": "Ni–Ni", "distance_Å": 4.29, "neighbours": 1, "spins": "parallel", "J_meV": -1.26}, {"pair": "Ni–Ni", "distance_Å": 4.55, "neighbours": 2, "spins": "opposed", "J_meV": -0.42}, {"pair": "Ni–Ni", "distance_Å": 4.78, "neighbours": 1, "spins": "parallel", "J_meV": -0.71}, {"pair": "Ni–Ni", "distance_Å": 6.31, "neighbours": 2, "spins": "opposed", "J_meV": -0.47}, {"pair": "Ni–Ni", "distance_Å": 6.31, "neighbours": 1, "spins": "opposed", "J_meV": -0.36}, {"pair": "Ni–Ni", "distance_Å": 6.56, "neighbours": 2, "spins": "parallel", "J_meV": -0.23}]}, "structure": {"cell": {"a": 9.799, "b": 8.723, "c": 5.277, "beta": 94.16}, "sites": [["Ni", "8f", 0.19, 0.0986, 0.2922], ["Pd", "4e", 0, 0.4116, 0.25], ["Pd", "4e", 0, 0.7672, 0.25], ["O", "8f", 0.1057, 0.2539, 0.0851], ["O", "8f", 0.1077, 0.4152, 0.5942], ["O", "8f", 0.134, 0.0889, 0.6284]], "relaxed_in": "r²SCAN+U (U = 2.4 eV on Ni)", "starting_structure": "a calculated one from the Alexandria database"}, "ground_state": {"method": "r²SCAN+U", "program": "dft", "energy_above_hull_meV_per_atom": 151, "magnetic_order": "antiferromagnetic"}, "notes_on_the_results": {"notes": ["They are fitted to E = −Σ J e·e over pairs of unit vectors, so a positive J favours parallel spins. There are 16 couplings, out to 6.6 Å, which take in those of longer bonds. Of the couplings, 7 are too small to tell from none, and taken as none. The fit has no separate term for one bond within that reach, at 6.56 Å, so its coupling is either missing or taken in by others. The fit misses the energies by 0.05 meV per spin, where those energies span 21 meV per spin.", "All of one atom's couplings add up to: Ni +18.7 meV. In such a sum each counts as positive where it favours this order. In the model, parallel spins lie 21 meV per spin above this order, with the structure held.", "In the model this order is stable against every small turn, so no spiral, canting or other order lies lower.", "The remaining notes are on the crystal's structure and ground state.", "The crystal lies 151 meV per atom above another structure of this formula, one built by analogy with a form of NiVO₃, in space group R-3."]}, "run_times": {"this_property": ["r²SCAN+U single point, 25 runs (spin-polarised): from 15 s (20 atoms, 90 k-points) to 2.1 min (40 atoms, 48 k-points) on 16 vCPUs (Intel Xeon), summing to 24 min.", "UppASD, classical Heisenberg Monte Carlo temperature scan with the model's ground state and spin waves (4 spins and 26 couplings per cell, supercells of some thousands of spins): 15 s on 16 vCPUs (Intel Xeon).", "Together these used 6.4 vCPU-hours."]}}